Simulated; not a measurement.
{"formula": "Ba2Sr6In", "space_group": "Pm", "property": "magnetic ground state among collinear orders", "method": {"name": "r²SCAN", "program": "dft", "known_error": "On metals with no moment on V to Ni or in an f shell in our tests, it told rightly whether a magnet has a net moment or is an antiferromagnet in 4 of 7, gave moments to 7 of 18 that have no magnetic order, and made weak magnets' moments several times too large. Its competing phases and elements may have used any of our builds. Put on one zero, their energies agreed within 0.13 meV per atom in nine of ten, but about one magnetic run in fifty ended in another state."}, "notes": ["The moments are spins alone, and a site's is that within a sphere whose radius is about 0.4 of its atom's shortest bond.", "A label such as Ba2 counts that element's sites, in the structure's order."], "caution": "Some of these results are doubtful; see the notes after them.", "structure": {"cell": {"a": 10.848, "b": 4.401, "c": 10.854, "beta": 106.43}, "sites": [["Ba", "1a", 0, 0, 0], ["Ba", "1a", 0.2538, 0, 0.7469], ["Sr", "1a", 0.4148, 0, 0.1674], ["Sr", "1a", 0.5477, 0, 0.5723], ["Sr", "1a", 0.8225, 0, 0.2896], ["Sr", "1b", 0.1913, 0.5, 0.3781], ["Sr", "1b", 0.6293, 0.5, 0.943], ["Sr", "1b", 0.8899, 0.5, 0.6296], ["In", "1b", 0.6166, 0.5, 0.3633]], "relaxed_in": "r²SCAN", "starting_structure": "a calculated one from the Alexandria database"}, "values": {"magnetic_order": "antiferromagnetic", "kind_of_order_is_decided_in_this_method": true, "net_moment_μB_per_formula_unit": 0.0, "site_moments_μB": {"Ba2": [0.04, -0.04], "Ba1": [0.07, -0.07], "Sr2": [0.05, -0.05], "Sr5": [0.11, -0.11], "Sr3": [0.05, -0.05], "Sr4": [0.09, -0.09]}}, "ground_state": {"method": "r²SCAN", "program": "dft", "energy_above_hull_meV_per_atom": 45}, "notes_on_the_results": {"notes": ["By their coarse meshes of k-points, the list's energies can be several meV off.", "The crystal's relaxation began in space group Amm2 with 9 atoms in the primitive cell, and didn't keep that symmetry.", "Spins are parallel out to 6.61 Å, and opposed in all of the Ba1–Sr5 pairs at 7.36 Å and in all of the Sr4–Sr5 pairs at 7.59 Å. The spins form (1 0 −1) layers 1.1 to 6.0 Å apart, three up and three down. DFT often gives a metal weak moments that the real one lacks, so this one's may not be real.", "This is the lowest state found from 22 collinear starts. The list's distances and energies, per magnetic atom, are from rougher runs with fewer k-points, on one structure from earlier in the search, far from the final one. With the two compared states relaxed and with the full k-points, this state lies 7.3 meV per magnetic atom below the state with weak moments. The atoms that count as magnetic here are half of the Ba and 1/3 of the Sr."]}}